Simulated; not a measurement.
{"formula": "Sr2InRuO6", "space_group": "Fm-3m", "property": "effective masses", "method": {"name": "r²SCAN without spin–orbit coupling or phonons, as the bare bands' conductivity masses, averaged over each edge's carriers at 300 K", "program": "The DFT code and BoltzTraP2 26.3.1", "known_error": "We have no test on magnets, whose masses depend strongly on the functional."}, "notes": ["The distance to the next band is the least at one k-point, among the states within 0.1 eV of the edge.", "The masses are averaged over magnetic domains.", "Spin–orbit coupling on its heavy atoms can change the masses markedly.", "The moments are held in their order, which a real crystal may have lost at 300 K. Another order, even of nearly the same energy, can halve or double a heavy mass.", "The remaining notes are on the crystal's structure and ground state.", "r²SCAN can choose the wrong magnetic order, or give one to a crystal that really has none."], "caution": "Some of these results are doubtful; see the notes after them.", "values": {"electron_mass_mₑ": 2.2, "electron_density_of_states_mass_mₑ": 3.2, "effective_density_of_conduction_states_at_300_K_per_cm3": 1.4e+20, "distance_to_the_next_conduction_band_of_its_spin_eV": 0.25, "hole_mass_mₑ": 2.0, "hole_density_of_states_mass_mₑ": 3.1, "effective_density_of_valence_states_at_300_K_per_cm3": 1.4e+20, "distance_to_the_next_valence_band_of_its_spin_eV": 0.32}, "structure": {"cell": {"a": 8.074}, "sites": [["Sr", "8c", 0.25, 0.25, 0.25], ["In", "4a", 0, 0, 0], ["Ru", "4b", 0.5, 0.5, 0.5], ["O", "24e", 0.2604, 0, 0]], "relaxed_in": "r²SCAN", "starting_structure": "a calculated one from the Alexandria database"}, "ground_state": {"method": "r²SCAN", "program": "dft", "energy_above_hull_meV_per_atom": 34, "magnetic_order": "antiferromagnetic"}, "notes_on_the_results": {"notes": ["The gap of these bands, 1.17 eV, is well under HSE06's, 2.49, so their edges may be other states than the real ones, or have other shapes.", "The magnetic cell is twice as large as the crystal's primitive cell. That folds the bands, so the next band can be the same one, brought from another wavevector.", "The remaining notes are on the crystal's structure and ground state.", "The crystal lies 34 meV per atom above another structure of this formula, one from our own calculations in space group P2_1/c.", "Without a U, the gap in r²SCAN of a compound with moments on an open d shell can be several times too narrow.", "The ground state leaves out spin–orbit coupling, which is strong on Ru, and can change or remove the moments, and with them the order and any gap."]}, "run_times": {"this_property": ["r²SCAN single point with band energies, 5 runs (20 atoms, 150 k-points, spin-polarised): from 15 s (bands at 30 k-points) to 43 s (bands at 320 k-points) on 16 vCPUs (AMD EPYC), summing to 3.0 min.", "BoltzTraP2, band interpolation and Boltzmann transport (20 atoms, 12 bands, 390 irreducible k-points): 6 s on 4 vCPUs (AMD EPYC).", "Together these used 48 vCPU-minutes."]}}